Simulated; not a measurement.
{"property": "binding energies and charge levels of a defect pair", "host": "cubic BN", "formula": "BN", "space_group": "F-43m", "defect": "C on a site of B next to C on a site of B", "symbol": "C_B–C_B", "method": "The defects' values and the gaps are calculated by DFT, and not measured. The main ones are the hybrid HSE06's, with PBE0's and r²SCAN's beside them where those were obtained. The program is the DFT code, a plane-wave PAW code, at 420 eV, with one mean-value k-point in each supercell. In every functional the cell is held at r²SCAN's lattice, and the host's sites and the distances between them are r²SCAN's. At each charge r²SCAN relaxed many starts in the small cell (sites, bonds made or broken, spins and random moves), and the best of those in the main cell. HSE06 then relaxed the best few at the charges that might be stable, with further starts where a carrier might settle on one atom. PBE0, whose gap is wider, relaxed HSE06's lowest states again. Charged cells have Kumagai and Oba's correction (Phys. Rev. B 89, 195205), by our own code, with the static permittivity. Band edges are the perfect crystal's in the same functional, a hybrid's from a coarse mesh plus r²SCAN's change to a fine one, and they aren't shifted to the measured gap. As a check of the size, r²SCAN's lowest structures were relaxed again in the large cell. There is no spin–orbit coupling, dispersion term or vibrational energy. Each run's spin is collinear and fixed. Open shells with no net spin were tried only on dangling bonds in a covalent crystal, or where some moments had turned over by themselves. Holes on separate anions were mostly tried only with parallel spins, so their net spin is undecided.", "known_error": "Against 60 measured levels of pairs, most of them in Si and none a deep one in an oxide, this method's HSE06 missed by 0.09 eV on average and by at most 0.42, so close levels or spins may be in the wrong order, and 14 of the 60 came out metastable or at or beyond a band's edge. Against 18 measured binding energies HSE06 missed by 0.21 eV on average and by at most 0.74, nearly always binding too strongly. Other functionals' values weren't checked against measurements. Levels in wide-gap oxides and nitrides are probably less sure, since they move with the share of exact exchange. The large cell moved about 95% of r²SCAN's levels and bindings by 0.09 eV or less, though it tends to move a layered host's further. Searching 61 defects again, with three times the random moves, found a lower state in HSE06 for 5 of them, by 0.2 to 0.5 eV, and at 7 of 183 stable charges.", "definitions": "The two parts are nearest neighbours of their kinds of site, and an interstitial lies beside its partner or on an atom beside it. A binding energy is the separate parts' energy less the pair's, so it's positive where they attract. At a fixed charge the parts share it in the cheapest way that their counted states allow, which may leave a hole (h⁺) or an electron (e⁻) to the crystal. At a given Fermi level each has its own stable charge, and electrons come and go at that level. A neutral defect is the lowest of its neutral state and its charged ones with their carriers given to the crystal, at the band's edge or self-trapped. Each charge has the lowest sites, shape and spin that were found for it, so a level may join states on unlike sites. Levels are thermodynamic. Stable charges, structures and unlabelled values are HSE06's. A level at or just beyond an edge is of a localised state, and may lie inside the real gap, above all where HSE06's is too narrow. Another functional's values are for the same charges, from its own valence band, and may lie outside its own gap. They're left out where no such state was obtained in it, or its lowest isn't counted. A state isn't counted if a carrier has over 30% of its weight spread on the far half of the atoms, so shallow, hydrogen-like levels are missing, and such a donor or acceptor shows as charged across the gap. Nor is one in which the host breaks down at an extreme charge, by joining its anions with more holes than the parts bring or by further atoms leaving their sites, though most that have a milder charge's shape do count, as do most pairs with v_O at +2. Such states weren't searched in full. A state's energy is its cell's less the perfect cell's, with its electrons exchanged at the valence band's top and no reservoir for its atoms. Its nearest atoms are in Å from its middle. An atom's moment is the spin in its share of the cell, which can be a neighbour's dangling bond's. A small v is a vacancy.", "notes_with_values_in_HSE06_unless_they_name_another_method": ["Some of these results are doubtful; see the notes after them."], "band_gap_eV": {"HSE06": 5.79, "PBE0": 6.56, "r2SCAN": 5.0}, "binding_energies": {"at_fixed_charge": [{"reaction": "C_B(+1) + C_B(+1) → C_B–C_B(+2)", "binding_eV": {"HSE06": -0.81, "PBE0": -0.81, "r2SCAN": -0.79, "r2SCAN_in_the_large_cell": -0.8}}, {"reaction": "C_B(0) + C_B(+1) → C_B–C_B(+1)", "binding_eV": {"HSE06": 0.53, "PBE0": 0.53, "r2SCAN": 0.51, "r2SCAN_in_the_large_cell": 0.52}}, {"reaction": "C_B(-1) + C_B(+1) → C_B–C_B(0)", "binding_eV": {"HSE06": 1.53, "PBE0": 1.54, "r2SCAN": 1.54, "r2SCAN_in_the_large_cell": 1.53}}, {"reaction": "C_B(-1) + C_B(-1) + 2 e⁻ → C_B–C_B(-4)", "binding_eV": {"HSE06": 1.2}}], "by_fermi_level_in_HSE06": [{"fermi_level": "the valence band's top", "reaction": "C_B(+1) + C_B(+1) → C_B–C_B(+2)", "binding_eV": {"HSE06": -0.81}}, {"fermi_level": "mid-gap", "reaction": "C_B(+1) + C_B(+1) → C_B–C_B(+2)", "binding_eV": {"HSE06": -0.81}}, {"fermi_level": "the conduction band's bottom", "reaction": "C_B(-1) + C_B(-1) + 2 e⁻ → C_B–C_B(-4)", "binding_eV": {"HSE06": 1.2}}], "between_neutral_defects_in_HSE06": {"binding_eV": {"HSE06": 1.79}, "with_their_carriers_in_the_crystal": []}, "further_apart_in_r2SCAN": {"charge": 2, "about": "Some pairings beyond nearest neighbours, on the nearest pair's kinds of site, each relaxed once at its spin, with no search. A negative energy means that it's bound more strongly.", "pairings": [{"sites_apart_Å": 3.61, "energy_above_the_nearest_pair_eV": {"r2SCAN": -0.24}}]}}, "stable_charges_in_HSE06": [2, 1, 0, -4], "charge_transition_levels": [{"transition": "(+2/+1)", "above_valence_band_eV": {"HSE06": 3.93, "PBE0": 4.31, "r2SCAN": 3.24, "r2SCAN_in_the_large_cell": 3.22}, "below_conduction_band_in_HSE06_eV": 1.86}, {"transition": "(+1/0)", "above_valence_band_eV": {"HSE06": 4.02, "PBE0": 4.39, "r2SCAN": 3.49, "r2SCAN_in_the_large_cell": 3.5}, "below_conduction_band_in_HSE06_eV": 1.77}, {"transition": "(0/-4)", "above_valence_band_eV": {"HSE06": 5.55, "PBE0": 5.93, "r2SCAN": 4.91, "r2SCAN_in_the_large_cell": 4.9}, "below_conduction_band_in_HSE06_eV": 0.24}], "levels_of_metastable_charges_between": [{"transition": "(-1/-2)", "above_valence_band_eV": {"HSE06": 5.11, "r2SCAN": 4.63}, "below_conduction_band_in_HSE06_eV": 0.69}, {"transition": "(-2/-3)", "above_valence_band_eV": {"HSE06": 5.76, "r2SCAN": 5.02}, "below_conduction_band_in_HSE06_eV": 0.03}, {"transition": "(-3/-4)", "above_valence_band_eV": {"HSE06": 5.1, "r2SCAN": 4.53}, "below_conduction_band_in_HSE06_eV": 0.69}], "parts_alone": {"C_B": {"stable_charges_in_HSE06": [1, -1], "charge_transition_levels": [{"transition": "(+1/-1)", "above_valence_band_eV": {"HSE06": 5.15, "PBE0": 5.53, "r2SCAN": 4.53, "r2SCAN_in_the_large_cell": 4.52}, "below_conduction_band_in_HSE06_eV": 0.65}], "levels_of_metastable_charges_between": [{"transition": "(+1/0)", "above_valence_band_eV": {"HSE06": 5.28, "PBE0": 5.66, "r2SCAN": 4.53, "r2SCAN_in_the_large_cell": 4.54}, "below_conduction_band_in_HSE06_eV": 0.52}, {"transition": "(0/-1)", "above_valence_band_eV": {"HSE06": 5.02, "PBE0": 5.39, "r2SCAN": 4.52, "r2SCAN_in_the_large_cell": 4.51}, "below_conduction_band_in_HSE06_eV": 0.77}]}}, "states": [{"method": "HSE06", "charge": 2, "stable_for_fermi_levels_eV": [0.0, 3.93], "net_spin_μB": 0, "structure": "One C lies on a 4-fold site of B, with 4 N at 1.49 to 1.54 Å. One C lies on a 4-fold site of B, with 4 N at 1.49 to 1.54 Å. Those two atoms are 2.55 Å apart.", "energy_eV": {"HSE06": -185.745}, "of_which_Kumagai_Oba_correction_eV": 1.028, "nearest_atoms": ["C 0.90 0.90 0.00", "C -0.90 -0.90 0.00", "N -1.77 -0.04 -0.85", "N 0.04 1.77 -0.85", "N -0.04 -1.77 -0.85", "N 1.77 0.04 -0.85", "N -1.76 -1.76 0.89", "N 1.75 1.75 0.89", "N 0.00 0.00 0.86"]}, {"method": "HSE06", "charge": 1, "stable_for_fermi_levels_eV": [3.93, 4.02], "net_spin_μB": 1, "structure": "One C lies 0.32 Å from a 4-fold site of B, with 3 N at 1.45 Å. One C lies on a 4-fold site of B, with 4 N at 1.42 to 1.52 Å. Those two atoms are 2.85 Å apart. Its largest moments, in μB, are 0.61 on C and 0.16 on N.", "energy_eV": {"HSE06": -181.811}, "of_which_Kumagai_Oba_correction_eV": 0.251, "nearest_atoms": ["C 1.00 1.00 -0.12", "C -1.00 -1.00 0.12", "N -0.24 -0.24 1.03", "N 1.73 1.73 0.90", "N 1.73 -0.02 -0.85", "N -0.02 1.73 -0.85", "N -1.90 -1.90 0.94", "N -0.12 -1.85 -0.79", "N -1.85 -0.12 -0.79"], "next_state_found": {"method": "HSE06", "higher_by_eV": {"HSE06": 0.56}, "net_spin_μB": 1, "structure": "One C lies on a 4-fold site of B, with 4 N at 1.49 to 1.51 Å. One C lies 0.30 Å from a 4-fold site of B, with 3 N at 1.45 to 1.46 Å. Those two atoms are 2.35 Å apart. Its largest moments, in μB, are 0.53 on C and 0.24 on N."}}, {"method": "HSE06", "charge": 0, "stable_for_fermi_levels_eV": [4.02, 5.55], "net_spin_μB": 0, "structure": "One C lies 0.62 Å from a 4-fold site of B, with 3 N at 1.46 to 1.47 Å and 1 C at 1.52 Å. One C lies 0.62 Å from a 4-fold site of B, with 3 N at 1.46 to 1.47 Å and 1 C at 1.52 Å. Those two atoms are 1.52 Å apart.", "energy_eV": {"HSE06": -177.792}, "of_which_Kumagai_Oba_correction_eV": 0, "nearest_atoms": ["C -0.54 0.54 0.00", "C 0.54 -0.54 0.00", "N 0.00 0.00 -1.25", "N -1.75 -0.02 0.60", "N -0.02 -1.75 0.60", "N 0.02 1.75 0.60", "N 1.75 0.02 0.60"], "next_state_found": {"method": "HSE06", "higher_by_eV": {"HSE06": 0.38}, "net_spin_μB": 0, "structure": "One C lies 0.67 Å from a 4-fold site of B, with 3 N at 1.47 to 1.48 Å and 1 B at 1.61 Å. One C lies on a 4-fold site of B, with 4 N at 1.41 to 1.52 Å. Those two atoms are 3.12 Å apart. Of the host's other atoms, these have drawn apart: B–N from 1.56 to 2.11 Å."}}, {"method": "HSE06", "charge": -1, "stable_for_fermi_levels_eV": null, "net_spin_μB": 1, "structure": "One C lies 0.63 Å from a 4-fold site of B, with 1 C at 1.44 Å and 3 N at 1.47 to 1.49 Å. One C lies 0.65 Å from a 4-fold site of B, with 2 N at 1.43 Å and 1 C at 1.44 Å. Those two atoms are 1.44 Å apart. Its largest moments, in μB, are 0.50 on C and 0.27 on N.", "energy_eV": {"HSE06": -171.548}, "of_which_Kumagai_Oba_correction_eV": 0.223}, {"method": "HSE06", "charge": -2, "stable_for_fermi_levels_eV": null, "net_spin_μB": 0, "structure": "One C lies 0.69 Å from a 4-fold site of B, with 3 N at 1.48 to 1.49 Å and 1 B at 1.55 Å. One C lies 0.70 Å from a 4-fold site of B, with 3 N at 1.44 to 1.49 Å and 1 B at 1.57 Å. Those two atoms are 2.34 Å apart. Of the host's other atoms, these have drawn apart: B–N from 1.56 to 2.08 Å and N–B from 1.56 to 2.21 Å.", "energy_eV": {"HSE06": -166.443}, "of_which_Kumagai_Oba_correction_eV": 0.845}, {"method": "HSE06", "charge": -3, "stable_for_fermi_levels_eV": null, "net_spin_μB": 1, "structure": "One C lies 0.73 Å from a 4-fold site of B, with 2 N at 1.34 to 1.45 Å and 1 C at 1.37 Å. One C lies 0.69 Å from a 4-fold site of B, with 1 C at 1.37 Å, 2 N at 1.44 to 1.48 Å and 1 B at 1.63 Å. A 4-fold site of B is empty, 1.97 Å from the C and 3.14 Å from the C. Those two atoms are 1.37 Å apart. Of the host's other atoms, these have drawn apart: B–N from 1.56 to 2.32 Å. Its largest moments, in μB, are 0.55 on C and 0.14 on N.", "energy_eV": {"HSE06": -160.681}, "of_which_Kumagai_Oba_correction_eV": 2.104}, {"method": "HSE06", "charge": -4, "stable_for_fermi_levels_eV": [5.55, 5.79], "net_spin_μB": 0, "structure": "One C lies 0.70 Å from a 4-fold site of B, with 1 C at 1.41 Å, 2 N at 1.44 to 1.45 Å and 1 B at 1.62 Å. One C lies 0.79 Å from a 4-fold site of B, with 2 N at 1.40 to 1.50 Å, 1 C at 1.41 Å and 1 B at 1.60 Å. A 4-fold site of B is empty, 3.17 Å from the C and 1.87 Å from the C. Those two atoms are 1.41 Å apart. Of the host's other atoms, these have drawn apart: N–B from 1.56 to 2.33 Å and N–B from 1.56 to 2.47 Å.", "energy_eV": {"HSE06": -155.579}, "of_which_Kumagai_Oba_correction_eV": 3.854, "nearest_atoms": ["C -0.11 1.24 0.86", "C -0.05 -0.06 0.31", "N 1.21 -0.37 -0.21", "N -0.76 1.85 -0.27", "N 1.09 1.70 1.55", "N -0.75 -0.60 1.52", "B -1.16 0.19 -0.81", "B -1.22 0.87 1.99", "N -0.80 -0.21 -2.15", "N 1.14 -2.17 -2.16", "N -0.86 -2.25 -0.17", "B 0.19 2.55 2.48", "B -1.72 2.59 0.57", "B -1.72 -1.40 0.68"]}], "search": {"charges_tried": [-6, -5, -4, -3, -2, -1, 0, 1, 2, 3, 4], "r2SCAN_relaxations_in_the_small_cell": 584, "r2SCAN_relaxations_in_the_main_cell": 53, "HSE06_relaxations": 20}, "host_crystal": {"lattice": "relaxed in r²SCAN", "primitive_cell_Å": ["1.8048 -1.8048 0.0000", "-1.8048 0.0000 -1.8048", "1.8048 1.8048 0.0000"], "atoms_Å": ["B 0.0000 0.0000 0.0000", "N 0.9024 -0.9024 -0.9024"], "static_permittivity_in_r2SCAN_xx_yy_zz": [6.9, 6.9, 6.9], "supercells": {"small": {"atoms": 96, "nearest_image_Å": 8.8}, "main": {"atoms": 216, "nearest_image_Å": 10.8, "matrix": [[-3, 0, 3], [-3, 0, -3], [-3, -6, -3]], "k_point": [0.23, -0.23, -0.25]}, "large": {"atoms": 512, "nearest_image_Å": 14.4}}}, "notes_on_the_results": {"notes_with_values_in_HSE06_unless_they_name_another_method": ["C_B–C_B(-4) has more electrons than such parts usually hold, near the conduction band, so some may be the host's own.", "C_B–C_B(-4) has a charge correction of 3.9 eV, so its energy is less sure.", "C_B–C_B(-4) fits a point charge poorly, so its correction may be off by 0.2 eV, by a rough estimate."]}, "run_times": ["search of many r²SCAN relaxations, four at a time, in the small cell, 13 runs (96 atoms): 143 to 1,239 s each on 16 vCPUs (AMD EPYC, Intel Xeon).", "r²SCAN relaxation, in the main cell, 55 runs: 24 to 190 s each on 8 vCPUs (AMD EPYC, Intel Xeon).", "HSE06 band edges, in the primitive cell (2 atoms): 5 s on 32 vCPUs (AMD EPYC).", "r²SCAN band edges, in the primitive cell, 2 runs (2 atoms): 6 to 28 s each on 32 vCPUs (AMD EPYC).", "HSE06 relaxation, in the main cell, 21 runs: 4 to 17 s each on one H100.", "r²SCAN relaxation, in the large cell, 5 runs: 4 to 8 s each on one H100.", "PBE0 relaxation, in the main cell, 5 runs: 4 to 6 s each on one H100.", "PBE0 band edges, in the primitive cell (2 atoms): 5 s on 32 vCPUs (AMD EPYC)."]}